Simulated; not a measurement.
{"material": "amorphous Ge₃₀As₂₁Te₂₇S₂₂", "family": "selector and phase-change alloys", "design": {"base": "Ge", "second": "Te", "second_percent": 27, "third": "As", "third_percent": 21, "fourth": "S", "fourth_percent": 22}, "nominal_atomic_percent": {"As": 21.0, "Ge": 30.0, "S": 22.0, "Te": 27.0}, "method": "One cell of this glass, which learned potentials quenched from the melt and DFT then relaxed. One cell's values scatter about the glass's. The melts were cooled under a load, which was chosen to bring six trial glasses near their measured densities. So fast a quench leaves more disorder than a real glass has, and the composition may really crystallise or unmix. VASP then calculated the cells in r²SCAN+rVV10 at one k-point, without spin. A cell counts as relaxed if no force is over 0.15 eV/Å. A learned potential proposes how the ions follow a strain or a field, and directions in which it slides are pinned. That can leave one cell's modulus a fifth too high. The moduli are Voigt's averages, an upper bound. Neighbours are counted within 0.4 Å of the sum of their covalent radii but not across four-membered rings, and their means are over the atoms. The mean bond length averages each kind of bond's median. The formation energy is from the elements' crystals and molecules, whose runs had their own cutoff and k-meshes, with no correction. The electrons' responses are plain r²SCAN's. The spectrum is of independent electrons on a finer mesh, with the empty bands raised by HSE06's shift. Tauc's line is fitted where α is 100,000 to 400,000 per cm. The index is at 1550 nm, from that spectrum alone. The index leaves out the defects' absorption, below the Tauc gap or under 0.25 eV in r²SCAN. A nearly gapless cell's index can be a fifth from the others'.", "check_against_measurements": {"summary": "Against measurements on chalcogenide films and glasses, this method's mean error, and its root-mean-square error in a change, were: density 3% low and 4% (32 cases, and 1 with no value); Young's modulus 14% low and 20% (32 cases); index 7% high and 11% (18 cases); dielectric constant κ 4% high and 24% (8 cases, and 2 with no value); Tauc gap 22% low and 29% (27 cases). Over amorphous materials of all sorts, they were 1% high and 2% for 50 bond lengths, and 1% high and 13% for 53 coordination numbers. Between like materials the Tauc gap did no better than predicting no change. There were too few cases to judge dielectric constant κ. No formation energy or thermal conductivity was compared.", "properties": {"density": {"bar": "met", "least_change_taken_as_resolved": "10%"}, "Young's modulus": {"bar": "missed, with an error in a change of 20%, against a bar of 13% and 44% for predicting no change", "least_change_taken_as_resolved": "22%"}, "refractive index": {"bar": "missed, with an error in a change of 11%, against a bar of 3.5% and 22% for predicting no change", "least_change_taken_as_resolved": "13%"}, "mean bond length": {"bar": "missed, with an error in a change of 2.7% among films, against a bar of 2% and 22% for predicting no change", "least_change_taken_as_resolved": "4%"}, "mean coordination number": {"bar": "missed, with an error in a change of 13% (15% among films), against a bar of 10% and 69% for predicting no change", "least_change_taken_as_resolved": "17%"}}, "failed": {"Tauc gap, between like materials": "an error in a change of 29%, against a bar of 9% and 24% for predicting no change"}}, "atoms_in_the_cell": {"As": 20, "Ge": 29, "S": 21, "Te": 26}, "density_g_per_cm3": 4.506, "youngs_modulus_gpa": 23.29, "mean_coordination": 2.792, "mean_bond_length_angstrom": 2.474, "formation_energy_ev_per_atom": -0.032, "bulk_modulus_gpa": 18.598, "shear_modulus_gpa": 9.018, "failures": [], "structure_from_the_learned_potential": {"cubic_cell_side_angstrom": 14.081, "positions_angstrom": {"As": [[7.903, 10.232, 7.866], [12.828, 7.16, 6.419], [7.134, 0.225, 1.423], [1.859, 9.731, 3.114], [3.542, 0.568, 14.002], [0.385, 10.487, 13.654], [5.916, 0.797, 13.352], [6.257, 0.832, 10.467], [1.562, 9.0, 6.096], [4.738, 10.694, 10.791], [2.223, 11.181, 1.088], [3.626, 5.818, 2.757], [5.964, 3.68, 4.706], [7.345, 9.994, 5.416], [13.266, 9.396, 5.491], [4.049, 4.647, 13.218], [0.384, 7.735, 2.935], [0.915, 7.153, 7.654], [9.025, 0.33, 8.358], [3.883, 8.793, 12.117]], "Ge": [[11.265, 2.174, 11.309], [10.552, 13.354, 6.718], [0.829, 8.755, 9.601], [3.84, 3.779, 10.805], [12.853, 10.963, 7.387], [12.539, 8.56, 1.596], [9.668, 13.212, 12.373], [7.541, 6.219, 5.261], [5.938, 7.031, 10.06], [6.044, 12.078, 5.509], [3.903, 8.251, 3.132], [13.274, 1.997, 12.813], [11.747, 2.146, 8.843], [12.35, 5.809, 9.893], [11.405, 4.045, 1.27], [13.326, 0.397, 4.993], [7.01, 0.483, 6.93], [2.204, 12.796, 5.686], [11.575, 7.7, 8.444], [6.757, 10.772, 12.135], [6.027, 3.244, 13.326], [4.183, 10.047, 0.107], [2.672, 0.534, 11.678], [2.527, 2.528, 4.609], [9.162, 8.05, 7.862], [14.027, 12.637, 12.567], [9.975, 6.562, 2.749], [5.954, 7.338, 12.569], [8.294, 2.38, 1.798]], "S": [[5.607, 12.905, 7.558], [9.406, 7.537, 5.701], [9.254, 1.291, 11.816], [10.123, 5.858, 0.549], [13.865, 0.222, 14.077], [7.324, 4.132, 0.798], [12.612, 9.492, 9.334], [1.664, 12.685, 11.136], [13.297, 3.805, 0.087], [7.791, 6.604, 2.978], [4.129, 0.531, 9.947], [5.382, 8.838, 1.583], [7.732, 8.861, 12.583], [0.282, 12.521, 4.545], [10.513, 11.13, 6.875], [10.41, 2.088, 1.043], [7.443, 13.73, 4.864], [9.722, 2.415, 7.895], [5.671, 11.733, 13.874], [8.16, 12.153, 11.058], [10.652, 8.662, 2.776]], "Te": [[6.641, 3.456, 10.754], [2.632, 5.135, 5.107], [7.858, 5.986, 8.648], [10.866, 0.066, 4.258], [12.601, 11.098, 1.27], [12.134, 7.114, 13.453], [11.866, 12.557, 11.078], [11.827, 4.933, 3.666], [5.923, 2.834, 7.217], [9.228, 12.8, 0.821], [5.462, 9.297, 8.712], [2.538, 2.936, 0.414], [4.703, 1.758, 3.423], [8.465, 2.991, 4.328], [0.266, 6.748, 11.333], [2.449, 1.067, 6.784], [2.149, 11.1, 7.68], [1.686, 6.412, 1.076], [12.942, 0.016, 7.781], [4.013, 12.171, 3.907], [1.013, 2.447, 10.973], [13.245, 4.116, 8.105], [0.251, 2.188, 3.381], [3.735, 5.934, 9.236], [5.344, 8.221, 5.436], [10.53, 4.671, 11.378]]}}, "structure_relaxed_by_dft": {"cubic_cell_side_angstrom": 14.094, "positions_angstrom": {"As": [[7.841, 10.176, 7.919], [12.839, 7.249, 6.373], [7.079, 0.341, 1.453], [1.895, 9.7, 3.162], [3.49, 0.574, 14.073], [0.396, 10.499, 13.728], [5.892, 0.741, 13.383], [6.169, 0.815, 10.236], [1.57, 9.165, 6.049], [4.733, 10.661, 10.837], [2.255, 11.179, 1.138], [3.673, 5.81, 2.632], [6.055, 3.713, 4.648], [7.281, 9.874, 5.477], [13.27, 9.5, 5.471], [4.015, 4.613, 13.196], [0.417, 7.694, 2.922], [0.955, 7.22, 7.506], [9.057, 0.302, 8.332], [3.904, 8.751, 12.192]], "Ge": [[11.203, 2.21, 11.34], [10.575, 13.389, 6.649], [0.867, 8.725, 9.548], [3.792, 3.746, 10.756], [12.841, 11.002, 7.448], [12.564, 8.606, 1.669], [9.595, 13.254, 12.398], [7.612, 6.114, 5.328], [5.915, 6.901, 10.187], [6.012, 11.985, 5.579], [3.963, 8.226, 3.164], [13.228, 1.994, 12.792], [11.736, 2.153, 8.877], [12.363, 5.861, 9.926], [11.417, 4.072, 1.219], [13.374, 0.464, 4.937], [7.006, 0.431, 6.96], [2.262, 12.878, 5.704], [11.594, 7.744, 8.438], [6.78, 10.742, 12.137], [5.994, 3.197, 13.326], [4.22, 10.041, 0.156], [2.641, 0.557, 11.704], [2.579, 2.552, 4.521], [9.146, 8.015, 7.928], [13.974, 12.623, 12.592], [10.021, 6.583, 2.8], [5.988, 7.316, 12.718], [8.301, 2.448, 1.761]], "S": [[5.545, 12.91, 7.584], [9.443, 7.494, 5.764], [9.188, 1.297, 11.744], [10.154, 5.935, 0.554], [13.806, 0.222, 14.073], [7.297, 4.174, 0.75], [12.69, 9.513, 9.356], [1.563, 12.741, 11.124], [13.315, 3.811, 0.066], [7.845, 6.51, 3.03], [4.002, 0.572, 9.878], [5.465, 8.925, 1.688], [7.774, 8.822, 12.576], [0.348, 12.589, 4.557], [10.548, 11.173, 6.863], [10.403, 2.128, 0.966], [7.526, 13.533, 4.965], [9.721, 2.418, 7.9], [5.718, 11.701, 13.892], [8.132, 12.176, 11.039], [10.692, 8.689, 2.891]], "Te": [[6.565, 3.438, 10.729], [2.625, 5.165, 4.982], [7.896, 5.928, 8.751], [10.944, 0.041, 4.168], [12.673, 11.148, 1.376], [12.112, 7.208, 13.529], [11.76, 12.368, 11.21], [11.901, 4.935, 3.619], [6.039, 2.844, 7.171], [9.119, 12.867, 0.814], [5.499, 9.197, 8.809], [2.518, 2.95, 0.449], [4.798, 1.687, 3.461], [8.535, 2.943, 4.326], [0.302, 6.747, 11.334], [2.424, 1.194, 6.758], [2.213, 11.2, 7.717], [1.746, 6.496, 0.978], [13.001, 0.103, 7.674], [4.042, 12.183, 3.9], [0.965, 2.47, 10.984], [13.213, 4.149, 8.124], [0.305, 2.197, 3.267], [3.696, 5.913, 9.217], [5.314, 8.05, 5.486], [10.483, 4.731, 11.328]]}}, "run_times": ["melt and quench on a learned NEP in LAMMPS, and an anneal on PET-MAD-S 1.6, 6 runs (96 to 104 atoms): 810 to 995 s each on 4 vCPUs (Intel Xeon).", "r²SCAN+rVV10 relaxation in VASP, 6 runs (96 to 104 atoms): 503 to 1,821 s each on 16 vCPUs (AMD EPYC, Intel Xeon).", "r²SCAN response to a field in VASP, 3 runs (96 to 104 atoms): 1,148 to 4,193 s each on 16 vCPUs (AMD EPYC, Intel Xeon).", "r²SCAN+rVV10 force constants in VASP, 2 runs (96 atoms): 374 to 531 s each on 16 vCPUs (AMD EPYC, Intel Xeon).", "r²SCAN+rVV10 elastic constants in VASP, 6 runs (96 to 104 atoms): 793 to 1,221 s each on 16 vCPUs (AMD EPYC, Intel Xeon).", "HSE06 levels in VASP, 4 runs (96 to 104 atoms): 132 to 267 s each on 16 vCPUs (AMD EPYC, Intel Xeon).", "r²SCAN optical spectrum in VASP, 4 runs (96 to 104 atoms): 428 to 819 s each on 16 vCPUs (AMD EPYC, Intel Xeon).", "r²SCAN response to a field in VASP, with no result: 9,980 s on 16 vCPUs (AMD EPYC)."]}